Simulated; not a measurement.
{"formula": "MoSi2", "space_group": "P6_222", "property": "effective masses", "method": {"name": "r²SCAN without spin–orbit coupling or phonons, as the bare bands' conductivity masses, averaged over each edge's carriers at 300 K", "program": "The DFT code and BoltzTraP2 26.3.1"}, "notes": ["A carrier's mass is the harmonic mean over directions.", "The distance to the next band is the least at one k-point, among the states within 0.1 eV of the edge.", "The remaining notes are on the crystal's structure and ground state.", "A real form can lie above another if it is made at high pressure or temperature. DFT can also misrank two forms, as r²SCAN puts rutile above anatase, and hcp Co above bcc.", "In an intermetallic compound, boride, carbide or silicide of a transition metal, the gap in r²SCAN can be too wide as well as too narrow."], "caution": "Some of these results are doubtful; see the notes after them.", "values": {"electron_mass_mₑ": 0.45, "electron_masses_by_direction_mₑ": {"in the ab plane": 0.42, "along c": 0.52}, "electron_density_of_states_mass_mₑ": 0.89, "effective_density_of_conduction_states_at_300_K_per_cm3": 2.1e+19, "conduction_bottom_at": "M", "distance_to_the_next_conduction_band_eV": 0.6, "hole_mass_mₑ": 0.51, "hole_masses_by_direction_mₑ": {"in the ab plane": 0.54, "along c": 0.45}, "hole_density_of_states_mass_mₑ": 1.0, "effective_density_of_valence_states_at_300_K_per_cm3": 2.6e+19, "valence_top_at": "L", "distance_to_the_next_valence_band_eV": 1.16}, "structure": {"cell": {"a": 4.584, "c": 6.577}, "sites": [["Mo", "3c", 0.5, 0, 0], ["Si", "6i", 0.1639, 0.3278, 0]], "relaxed_in": "r²SCAN", "starting_structure": "a calculated one from the Materials Project"}, "ground_state": {"method": "r²SCAN", "program": "dft", "energy_above_hull_meV_per_atom": 30, "magnetic_order": "none"}, "notes_on_the_results": {"notes": ["The gap of these bands, 0.16 eV, is well under HSE06's with spin–orbit coupling, 0.53, so their edges may be other states than the real ones, or have other shapes.", "The remaining notes are on the crystal's structure and ground state.", "The crystal lies 30 meV per atom above another structure of this formula, a measured one (COD 1010282) in space group I4/mmm."], "on_the_method": {"known_error": "These bands' gap is far from HSE06's, which our tests don't cover, and a light band's mass can then be off by a factor of two or more."}}, "run_times": {"this_property": ["r²SCAN single point with band energies, 3 runs (9 atoms, 245 k-points): from 9 s (bands at 48 k-points) to 24 s (bands at 199 k-points) on 4 vCPUs, summing to 47 s.", "r²SCAN single point with band energies, 2 runs (9 atoms, 245 k-points, bands at 320 k-points): 7 to 8 s each on 16 vCPUs (AMD EPYC).", "BoltzTraP2, band interpolation and Boltzmann transport (9 atoms, 2 bands, 347 irreducible k-points): 6 s on 4 vCPUs (Intel Xeon).", "Together these used 7.5 vCPU-minutes."]}}